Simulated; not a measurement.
{"formula": "CaRhSn5", "space_group": "P4/mmm", "property": "electric field gradients and quadrupole couplings", "method": {"name": "r²SCAN", "program": "dft", "known_error": "In our tests on 74 crystals, 83 quadrupole couplings of various elements lay typically 10% from the measured ones, and within 25% four times in five, though small ones can be far off."}, "notes": ["The gradients are for atoms at rest. Vzz is the tensor's principal value of largest size. A coupling is the size of eQVzz/h, for the isotope's tabulated quadrupole moment Q (Stone, IAEA, INDC(NDS)-0833, 2021). A site's number counts its element's sites in the structure's order.", "Spin–orbit coupling is left out, which can move the gradients at and beside Sn. In our tests it moved some heavy elements' by next to nothing, and Bi's in Bi₂Se₃ by over half.", "The remaining notes are on the crystal's structure and ground state.", "r²SCAN puts grey tin, the reference for Sn, about 0.1 eV per atom too far below white tin, the metal (against the real difference in Mehl et al., arXiv:2010.07168). So a metal's formation energy can be about 0.1 eV too high for each Sn atom, as our fit to measured intermetallics also finds, with a wide scatter. That changes its energy above the hull only where elemental Sn is a competing phase."], "caution": "Some of these results are doubtful; see the notes after them.", "values": {"sites": {"Ca": {"Vzz_1e21_V_per_m2": 1.07, "asymmetry": 0.0, "Vzz_axis": "along c", "isotope": "43Ca", "quadrupole_coupling_size_MHz": 1.06, "highest_NQR_line_MHz": 0.226}, "Rh": {"Vzz_1e21_V_per_m2": 2.31, "asymmetry": 0.0}, "Sn1": {"Vzz_1e21_V_per_m2": 14.1, "asymmetry": 0.0}, "Sn2": {"Vzz_1e21_V_per_m2": 16.0, "asymmetry": 0.18}}}, "structure": {"cell": {"a": 4.672, "c": 7.791}, "sites": [["Ca", "1a", 0, 0, 0], ["Rh", "1b", 0, 0, 0.5], ["Sn", "1c", 0.5, 0.5, 0], ["Sn", "4i", 0, 0.5, 0.3053]], "relaxed_in": "r²SCAN", "starting_structure": "a calculated one from the Alexandria database"}, "ground_state": {"method": "r²SCAN", "program": "dft", "energy_above_hull_meV_per_atom": 79, "magnetic_order": "none"}, "notes_on_the_results": {"notes": ["At Rh, Sn1 and Sn2, a coarser mesh of k-points may change the gradient by up to a quarter, or by 0.04 × 10²¹ V/m² where it is small."]}, "run_times": {"this_property": ["r²SCAN single point with electric field gradients (7 atoms, 2,268 k-points): 15 s on 16 vCPUs (Intel Xeon).", "r²SCAN single point with electric field gradients (7 atoms, 1,152 k-points): 32 s on 4 vCPUs (Intel Xeon).", "Together these used 6.1 vCPU-minutes."]}}